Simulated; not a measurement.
{"formula": "Li4FeO(PO4)2", "space_group": "C2/m", "property": "relaxed structure and formation energy", "method": {"name": "r²SCAN+U (U = 2.5 eV on Fe)", "program": "dft", "known_error": "On oxides and halides with a U in our tests, it missed measured formation enthalpies by 0.03 eV per atom and volumes by 1% on average. Its competing phases and elements may have used any of our builds. Put on one zero, their energies agreed within 0.13 meV per atom in nine of ten, but about one magnetic run in fifty ended in another state."}, "notes": ["A learned potential took the relaxation's first steps, and DFT finished it. No distortion of lower symmetry was looked for, except any that an order of spins or orbitals brings, so the crystal may be unstable against one.", "The hull is built from a list of measured and predicted phases of these elements, in the same method. Most of those were relaxed by a learned potential and then loosely by DFT, which in a few left the potential's cell as it was.", "The energies of the metals with a U, and of O₂, F₂ and Cl₂, each have a shift that is fitted to measured formation enthalpies.", "A label such as Li1 counts that element's sites, in the structure's order.", "The formation energy is relative to bcc Li, Fe's fitted energy, black P (measured enthalpies usually start from red P or else from white P, which lies higher) and O₂'s fitted energy.", "r²SCAN+U can choose the wrong magnetic order, or give one to a crystal that really has none."], "caution": "Some of these results are doubtful; see the notes after them.", "values": {"formation_energy_eV_per_atom": -2.347, "energy_above_hull_meV_per_atom": 69, "band_gap_eV": 0.0, "states_at_fermi_level_per_eV_per_atom": 0.11, "unenhanced_sommerfeld_coefficient_mJ_per_K2_per_mol_of_atoms": 0.27, "density_g_per_cm3": 2.92, "volume_Å3_per_atom": 10.3, "magnetic_order": "ferromagnetic", "kind_of_order_is_decided_in_this_method": false, "net_moment_μB_per_formula_unit": 4.0, "dimensions_of_bonding": 3, "is_polar": false, "nearest_neighbours_Å": {"P–O": 1.5, "Fe–O": 1.81, "Li–O": 1.81}, "neighbours": {"Li1": "6 O (2 at 2.10, 2 at 2.17 and 2 at 2.48 Å)", "Li2": "6 O (2 at 2.04, 2 at 2.11 and 2 at 2.44 Å)", "Li3": "5 O at 1.81 to 2.21 Å [distorted LiO₅ square pyramid]", "Li4": "5 O (2 at 1.81 to 1.90 and 3 at 2.21 to 2.35 Å, the nearest two 115° apart)", "Fe": "6 O (2 at 1.81, 2 at 1.95 and 2 at 2.01 Å) [FeO₆ octahedron, uneven bonds, angles 85 to 95°]", "P1 and P2": "4 O at 1.50 to 1.57 Å", "O1": "1 P at 1.52 Å and 3 Li (1 at 1.96 and 2 at 2.11 Å)", "O2 and O5": "1 P at 1.50 to 1.51 Å and 3 Li (1 at 1.81 and 2 at 2.44 to 2.48 Å)", "O3": "2 Fe at 1.81 Å (134° apart) and 2 Li at 2.14 and 2.35 Å", "O4": "1 P at 1.53 Å and 3 Li (1 at 1.90 and 2 at 2.17 Å)", "O6 and O7": "1 P at 1.57 Å, 1 Fe at 1.95 to 2.01 Å and 2 Li at 2.04 to 2.21 Å"}, "shortest_distances_of_other_pairs_Å": {"Li–Li": 2.66, "Li–Fe": 3.15, "Fe–Fe": 3.32}, "lowest_mixture_of_other_formulas": [{"formula": "Li3PO4", "space_group": "Pmn2_1", "share_of_atoms": 0.5, "formation_energy_eV_per_atom": -2.662, "structure_is_from": "the Materials Project"}, {"formula": "Li3Fe2(PO4)3", "space_group": "P2_1/c", "share_of_atoms": 0.417, "formation_energy_eV_per_atom": -2.391, "structure_is_from": "the Materials Project"}, {"formula": "Fe2O3", "space_group": "R-3c", "share_of_atoms": 0.052, "formation_energy_eV_per_atom": -1.703, "structure_is_from": "the Materials Project"}, {"formula": "O2", "share_of_atoms": 0.031}], "energy_above_that_mixture_meV_per_atom": 69}, "structure": {"cell": {"a": 14.255, "b": 6.642, "c": 6.962, "beta": 91.53}, "sites": [["Li", "4e", 0.25, 0.25, 0], ["Li", "4h", 0, 0.2406, 0.5], ["Li", "4i", 0.1018, 0, 0.7294], ["Li", "4i", 0.3712, 0, 0.7994], ["Fe", "4f", 0.25, 0.25, 0.5], ["P", "4i", 0.1235, 0, 0.2036], ["P", "4i", 0.399, 0, 0.2546], ["O", "4i", 0.0342, 0, 0.3174], ["O", "4i", 0.1207, 0, 0.9875], ["O", "4i", 0.2361, 0, 0.5976], ["O", "4i", 0.343, 0, 0.0648], ["O", "4i", 0.4952, 0, 0.7468], ["O", "8j", 0.1272, 0.3085, 0.6254], ["O", "8j", 0.1823, 0.1931, 0.259]], "relaxed_in": "r²SCAN+U (U = 2.5 eV on Fe)", "before_relaxation": {"source": "a calculated one from the Materials Project", "space_group": "C2/m", "cell": {"a": 14.429, "b": 6.788, "c": 7.11, "beta": 90.76}, "sites": [["Li", "4e", 0.25, 0.25, 0], ["Li", "4h", 0, 0.2459, 0.5], ["Li", "4i", 0.1039, 0, 0.7356], ["Li", "4i", 0.3708, 0, 0.796], ["Fe", "4f", 0.25, 0.25, 0.5], ["P", "4i", 0.1236, 0, 0.2062], ["P", "4i", 0.3982, 0, 0.2542], ["O", "4i", 0.0309, 0, 0.3092], ["O", "4i", 0.1271, 0, 0.9923], ["O", "4i", 0.2366, 0, 0.6028], ["O", "4i", 0.3471, 0, 0.0637], ["O", "4i", 0.496, 0, 0.7383], ["O", "8j", 0.129, 0.3101, 0.6295], ["O", "8j", 0.1799, 0.1916, 0.2633]]}}, "notes_on_the_results": {"notes": ["The states at the Fermi level are averaged over about 0.1 eV. Its bands overlap so little that this average may be what gives it most of them, so they and the Sommerfeld coefficient are only rough.", "Through their 6 O, Li1 and Li2 each share edges with 4 Li and 2 P, and corners with 2 Li (Li–O–Li 97 to 101°), 2 Fe and 2 P. Through their 5 O, Li3 and Li4 each share edges with 2 Li and 2 Fe, and corners with 3 Li (Li–O–Li 97 to 118°) and 4 P. Through its 6 O, Fe shares edges with 4 Li, and corners with 4 Li, 2 Fe (Fe–O–Fe 134°) and 4 P. Through its 4 O, each P shares edges with 2 Li, and corners with 6 Li and 2 Fe.", "No other structure of this formula was found to lie lower.", "The magnetic order is undecided, since the lowest states are too close to rank with confidence.", "Occupations of the d shells' natural orbitals, out of 1 for each spin, with U = 2.5 eV on Fe: Fe, majority 1.00 × 2, 0.99 × 2, 0.73 and minority 0.36, 0.29, 0.16, 0.13, 0.11.", "The electrons with a U may settle in several states, and this is the lowest that a search found in this cell.", "Any gap is under 0.05 eV, as the valence and conduction bands touch or nearly do. They are at most 0.01 eV apart.", "The crystal comes out as a metal with its U, which suits insulators: a U favours moments, and an order of charges or orbitals that would open a gap can be missed."]}, "run_times": {"relaxation_and_ground_state": ["The learned potential PET-OMat, first guess at the structure, which DFT may not use (32 atoms): 14 s on 4 vCPUs (AMD EPYC).", "r²SCAN+U single point, 24 runs: from 9 s (32 atoms, 36 k-points, spin-polarised) to 4.8 min (64 atoms, 144 k-points, spin-polarised) on 16 vCPUs (Intel Xeon), summing to 20 min.", "r²SCAN+U single point, 2 runs (32 atoms, 18 k-points, spin-polarised, light settings): 15 s each on 4 vCPUs (Intel Xeon).", "r²SCAN+U search for the lowest filling of the orbitals, 3 runs (32 atoms, 9 k-points, spin-polarised, light settings): 17 s to 2.7 min each on 4 vCPUs (Intel Xeon), summing to 3.8 min.", "r²SCAN+U relaxation, 4 runs (spin-polarised): from 28 s (32 atoms, 36 k-points, 7 steps) to 2.0 min (64 atoms, 36 k-points, 6 steps) on 16 vCPUs (Intel Xeon), summing to 5.5 min.", "r²SCAN+U single point with band energies, 3 runs (32 atoms, 288 k-points, spin-polarised): from 55 s (bands at 22 k-points) to 76 s (bands at 198 k-points) on 16 vCPUs (Intel Xeon), summing to 3.2 min.", "Together these used 8.1 vCPU-hours."]}}